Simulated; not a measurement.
{"material": "amorphous Y₀.₇Ga₀.₃O₁.₅ on InAs", "family": "amorphous insulators on silicon, germanium and other cubic channels", "design": {"channel": "InAs", "host": "Y", "guest": "Ga", "share": 0.3, "nitrogen": 0}, "what": "one cell of amorphous Y₀.₇Ga₀.₃O₁.₅", "formula": "Ga12Y28O60", "method": "Quenched from the melt with the learned potential PET-MAD, which also gave the vibrations, and relaxed with its cell in r²SCAN (our DFT code). The gap with vibrations is from one snapshot, so its difference from the gap at rest is noisy. A gap is at Γ. It passes over one filled level for every 20 anions, and up to as many empty ones that are spread over fewer than ten atoms. The optical permittivity is from r²SCAN in VASP.", "check_against_measurements": {"summary": "This method failed its check, against internal photoemission from one group on 12 channels and photoemission from seven groups on silicon. Between channels, a change in the insulator's conduction edge over the channel's valence edge was 0.68 eV off (root mean square), where 0.5 was allowed and predicting no change gives 0.70. A change of insulator was 0.69 eV off for electrons, against 0.64, and 0.87 for holes, against 0.92. Without silica, both were about twice as far off as predicting no change. Against internal photoemission, the conduction edges of insulators other than silica lay 0.5 eV too low on silicon, on average, and 0.5 eV too high on germanium. Barriers for holes were 0.7 eV too high on average, and Al₂O₃'s and HfO₂'s on silicon 0.9 to 2.3 eV too high. Nine of the alloy channels weren't compared, SiGe among them. The channel's gap, which the barrier for electrons subtracts, is unchecked, as are the density, the permittivity and the bonds.", "properties": {}}, "caveats": ["By our own rule, a cell is partly crystallised if its cations' strongest Bragg peak is over half a perfect crystal's. Glassy ones have 0.15 to 0.4 of it, and some lie between.", "The hybrid's gaps of these glasses can miss those of real films by about 2 eV either way. Silica's is 9.9 eV against a measured 8.9 (Afanas'ev and Stesmans, 2000)."], "quench_ps": 14.7, "partly_crystallised": false, "density_g_cm3": 4.917, "optical_permittivity_zz": 3.574, "gap_ev": {"r2scan": 3.641, "hse06": 4.656, "dielectric_dependent_pbe0": 5.665, "dielectric_dependent_pbe0_with_vibrations": 5.347}, "cations": {"Ga": {"anions_around": 4.083, "median_bond_angstrom": 1.856}, "Y": {"anions_around": 6.179, "median_bond_angstrom": 2.285}}, "largest_force_left_ev_angstrom": 0.054, "structure_from_learned_potential": {"lattice_angstrom": [[11.398, 0.0, 0.0], [0.0, 11.398, 0.0], [0.0, 0.0, 11.398]], "sites_fractional": [["Y", 0.057, 0.4021, 0.9663], ["Y", 0.9504, 0.4587, 0.388], ["O", 0.3872, 0.6976, 0.4698], ["Ga", 0.5083, 0.9724, 0.723], ["Ga", 0.7444, 0.6873, 0.2857], ["O", 0.9827, 0.2976, 0.8014], ["Y", 0.7813, 0.4503, 0.1214], ["Ga", 0.7968, 0.5181, 0.855], ["O", 0.7753, 0.1105, 0.2762], ["O", 0.7062, 0.4116, 0.9428], ["Y", 0.5461, 0.6846, 0.9191], ["O", 0.9138, 0.5422, 0.9584], ["Y", 0.5615, 0.8141, 0.4534], ["Ga", 0.0964, 0.6586, 0.29], ["O", 0.7755, 0.4352, 0.3144], ["O", 0.4221, 0.8753, 0.3157], ["O", 0.6951, 0.8444, 0.301], ["Y", 0.5191, 0.978, 0.0417], ["O", 0.2319, 0.4544, 0.0241], ["O", 0.2954, 0.2262, 0.2273], ["Y", 0.442, 0.2959, 0.6132], ["Y", 0.147, 0.3533, 0.6648], ["Y", 0.7496, 0.0648, 0.5074], ["O", 0.1142, 0.494, 0.8043], ["O", 0.8425, 0.9034, 0.5267], ["O", 0.2556, 0.5561, 0.6345], ["O", 0.8501, 0.0754, 0.8357], ["O", 0.5707, 0.333, 0.7592], ["Y", 0.2526, 0.8343, 0.415], ["O", 0.3305, 0.0306, 0.0391], ["Y", 0.3078, 0.5211, 0.4516], ["O", 0.4286, 0.9005, 0.5954], ["Ga", 0.8837, 0.3314, 0.6714], ["O", 0.8549, 0.6531, 0.3987], ["Ga", 0.0451, 0.941, 0.1323], ["Y", 0.3766, 0.7293, 0.6679], ["Y", 0.6883, 0.1613, 0.7905], ["Y", 0.9286, 0.7108, 0.0539], ["O", 0.5068, 0.4588, 0.5291], ["Y", 0.1078, 0.6625, 0.7006], ["O", 0.4734, 0.5905, 0.768], ["O", 0.2452, 0.7098, 0.2596], ["Y", 0.3758, 0.3856, 0.1248], ["Y", 0.4284, 0.6971, 0.2292], ["Ga", 0.7632, 0.9534, 0.2116], ["Y", 0.3052, 0.5113, 0.8518], ["O", 0.7805, 0.2154, 0.6272], ["O", 0.4508, 0.2768, 0.9836], ["O", 0.9377, 0.7177, 0.6336], ["O", 0.5543, 0.2411, 0.3937], ["O", 0.9059, 0.8767, 0.1832], ["O", 0.7089, 0.6506, 0.8232], ["O", 0.4472, 0.789, 0.0574], ["O", 0.9944, 0.5875, 0.1913], ["O", 0.3177, 0.3318, 0.7627], ["O", 0.1237, 0.5437, 0.4033], ["O", 0.9222, 0.327, 0.0882], ["Y", 0.0445, 0.1181, 0.841], ["Ga", 0.8441, 0.9698, 0.9563], ["O", 0.6372, 0.7264, 0.6071], ["O", 0.2012, 0.8167, 0.6094], ["Y", 0.6227, 0.5445, 0.6582], ["O", 0.611, 0.3446, 0.1731], ["O", 0.9704, 0.0481, 0.0294], ["O", 0.1084, 0.8215, 0.051], ["O", 0.796, 0.4627, 0.7052], ["Y", 0.7838, 0.8119, 0.7065], ["Y", 0.2483, 0.0077, 0.6372], ["O", 0.4686, 0.8436, 0.8254], ["O", 0.716, 0.9719, 0.0558], ["O", 0.0159, 0.2756, 0.3329], ["O", 0.8684, 0.8252, 0.8949], ["O", 0.5941, 0.6419, 0.3321], ["O", 0.1277, 0.1557, 0.6619], ["O", 0.1653, 0.2091, 0.9768], ["O", 0.668, 0.9935, 0.687], ["O", 0.4081, 0.4977, 0.277], ["O", 0.2124, 0.998, 0.8302], ["Ga", 0.2291, 0.1347, 0.1094], ["Y", 0.9425, 0.1808, 0.1907], ["O", 0.9854, 0.3863, 0.5614], ["O", 0.2601, 0.0375, 0.4393], ["O", 0.5898, 0.0048, 0.4503], ["O", 0.5331, 0.0701, 0.8724], ["Y", 0.4432, 0.0633, 0.3565], ["O", 0.4111, 0.1136, 0.6832], ["Y", 0.5854, 0.4423, 0.3516], ["Ga", 0.9289, 0.7745, 0.4782], ["Y", 0.2695, 0.8537, 0.9486], ["Ga", 0.6308, 0.2044, 0.2503], ["O", 0.2513, 0.7044, 0.833], ["O", 0.2747, 0.3246, 0.5042], ["O", 0.4736, 0.5151, 0.9892], ["O", 0.5413, 0.085, 0.1932], ["Ga", 0.5495, 0.3843, 0.9153], ["O", 0.7548, 0.6483, 0.1279], ["O", 0.0605, 0.793, 0.3844], ["Y", 0.1806, 0.2055, 0.3859], ["Y", 0.3493, 0.1646, 0.8686], ["O", 0.1153, 0.0659, 0.2107]]}, "structure_after_r2scan": {"lattice_angstrom": [[11.455, 0.316, 0.244], [0.316, 11.213, 0.158], [0.244, 0.158, 11.286]], "sites_fractional": [["Y", 0.0673, 0.4261, 0.0136], ["Y", 0.954, 0.4547, 0.3657], ["O", 0.3729, 0.7068, 0.4624], ["Ga", 0.5101, 0.9735, 0.7251], ["Ga", 0.7412, 0.6839, 0.2861], ["O", 0.9779, 0.3184, 0.7909], ["Y", 0.7679, 0.4435, 0.1083], ["Ga", 0.8099, 0.49, 0.8392], ["O", 0.7761, 0.1048, 0.2757], ["O", 0.7174, 0.3764, 0.9267], ["Y", 0.5474, 0.6829, 0.9137], ["O", 0.8996, 0.5335, 0.957], ["Y", 0.5519, 0.8217, 0.4522], ["Ga", 0.1119, 0.6518, 0.2645], ["O", 0.7764, 0.4332, 0.3057], ["O", 0.413, 0.8899, 0.3134], ["O", 0.6873, 0.8446, 0.295], ["Y", 0.5242, 0.9787, 0.049], ["O", 0.2478, 0.4595, 0.0492], ["O", 0.296, 0.2164, 0.2428], ["Y", 0.4387, 0.2991, 0.6157], ["Y", 0.1437, 0.3852, 0.6848], ["Y", 0.7417, 0.0582, 0.4989], ["O", 0.1182, 0.5122, 0.8386], ["O", 0.8376, 0.8914, 0.5157], ["O", 0.2303, 0.5685, 0.6352], ["O", 0.8594, 0.0892, 0.8311], ["O", 0.5691, 0.3353, 0.7544], ["Y", 0.2359, 0.8497, 0.4071], ["O", 0.3345, 0.0339, 0.0447], ["Y", 0.302, 0.5256, 0.4528], ["O", 0.427, 0.9037, 0.6004], ["Ga", 0.8943, 0.3176, 0.6495], ["O", 0.8589, 0.6439, 0.3884], ["Ga", 0.0453, 0.924, 0.1245], ["Y", 0.371, 0.7293, 0.6651], ["Y", 0.6911, 0.1642, 0.785], ["Y", 0.9183, 0.7061, 0.042], ["O", 0.5, 0.4658, 0.5325], ["Y", 0.1026, 0.689, 0.7268], ["O", 0.47, 0.5885, 0.769], ["O", 0.2458, 0.7304, 0.2375], ["Y", 0.387, 0.3738, 0.1449], ["Y", 0.4314, 0.703, 0.2343], ["Ga", 0.7646, 0.9501, 0.2058], ["Y", 0.3104, 0.5144, 0.8719], ["O", 0.7886, 0.2079, 0.6121], ["O", 0.4522, 0.2785, 0.9855], ["O", 0.9418, 0.7045, 0.6289], ["O", 0.5486, 0.2467, 0.3982], ["O", 0.9061, 0.8631, 0.1802], ["O", 0.7116, 0.6321, 0.8184], ["O", 0.4584, 0.7901, 0.0596], ["O", 0.0175, 0.5764, 0.163], ["O", 0.3105, 0.3389, 0.773], ["O", 0.1338, 0.5234, 0.3696], ["O", 0.9199, 0.3245, 0.0927], ["Y", 0.0455, 0.1402, 0.8535], ["Ga", 0.8511, 0.971, 0.9442], ["O", 0.6307, 0.7243, 0.6048], ["O", 0.1937, 0.8304, 0.6149], ["Y", 0.6217, 0.5366, 0.6563], ["O", 0.6069, 0.3447, 0.1746], ["O", 0.9693, 0.0419, 0.0257], ["O", 0.1027, 0.8074, 0.0296], ["O", 0.8013, 0.4541, 0.6826], ["Y", 0.7781, 0.7992, 0.6973], ["Y", 0.2509, 0.0125, 0.6479], ["O", 0.4625, 0.8464, 0.8264], ["O", 0.7218, 0.9715, 0.049], ["O", 0.02, 0.2679, 0.3214], ["O", 0.8726, 0.8237, 0.8782], ["O", 0.5935, 0.6437, 0.3406], ["O", 0.1282, 0.1718, 0.655], ["O", 0.1561, 0.2195, 0.0016], ["O", 0.6704, 0.9896, 0.6852], ["O", 0.4136, 0.5039, 0.2815], ["O", 0.2111, 0.0126, 0.8425], ["Ga", 0.2265, 0.1313, 0.1299], ["Y", 0.9483, 0.1701, 0.1912], ["O", 0.0066, 0.3668, 0.5394], ["O", 0.2471, 0.0471, 0.4505], ["O", 0.58, 0.0117, 0.448], ["O", 0.539, 0.07, 0.8747], ["Y", 0.4257, 0.0787, 0.3562], ["O", 0.4109, 0.1165, 0.6909], ["Y", 0.5867, 0.4441, 0.3556], ["Ga", 0.9304, 0.7591, 0.47], ["Y", 0.2777, 0.8573, 0.9574], ["Ga", 0.6305, 0.2007, 0.2555], ["O", 0.2608, 0.7114, 0.8389], ["O", 0.2766, 0.3369, 0.5187], ["O", 0.4891, 0.5138, 0.9949], ["O", 0.5423, 0.0908, 0.1952], ["Ga", 0.5565, 0.3795, 0.9161], ["O", 0.754, 0.6452, 0.1283], ["O", 0.0622, 0.7763, 0.3753], ["Y", 0.1493, 0.2229, 0.4486], ["Y", 0.3507, 0.1681, 0.8798], ["O", 0.1156, 0.036, 0.2094]]}, "run_times": ["r²SCAN and HSE06 on the channel's crystal in our DFT code (8 atoms): 52 s on 16 vCPUs (AMD EPYC).", "melt, quench and vibrations of the glass with PET-MAD, 6 runs (100 atoms): 1,458 to 2,044 s each on 4 vCPUs (AMD EPYC).", "r²SCAN relaxation of the glass in our DFT code, 6 runs (100 atoms): 153 to 437 s each on 16 vCPUs (AMD EPYC, Intel Xeon).", "levels of the glass in our DFT code, once with HSE06 and twice with dielectric-dependent PBE0, 6 runs (100 atoms): 248 to 917 s each on 16 vCPUs (AMD EPYC, Intel Xeon).", "melt and quench of the insulator on the channel with PET-MAD, 10 runs (250 atoms): 782 to 4,488 s each on 16 vCPUs (AMD EPYC, Intel Xeon).", "r²SCAN relaxation of the stack in our DFT code, 10 runs (250 atoms): 292 to 782 s each on 16 vCPUs (AMD EPYC, Intel Xeon)."]}